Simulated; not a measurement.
{"formula": "Ga2SeS2", "space_group": "Cc", "property": "lattice thermal conductivity", "of": {"temperature_K": 600}, "method": {"name": "the phonons' Boltzmann equation with three-phonon, four-phonon and isotope scattering, and wave-like tunnelling between branches, on forces from r²SCAN", "program": "The DFT code, phono3py 4.13 and FourPhonon 1.3, with our own scripts for the force constants", "known_error": "In our test of r²SCAN near 300 K on 44 crystals that are bonded in three dimensions, it lay typically 13% above single crystals' measured values and 50% above polycrystals', and one in ten was off by a factor of 2."}, "notes": ["Se and S are ordered here on sites with like surroundings, over which a real sample may mix them at random. The conductivity is the ordered model's. Scattering by disorder is left out, so the disordered alloy's may be several times lower, above all where it mixes unlike masses.", "The conductivity is a mean over directions, for the perfect lattice as it is at 0 K, whether or not that survives to this temperature.", "The force constants were fitted to the forces in 142 randomly displaced supercells, with Born charges found by perturbation theory with r²SCAN.", "The strongest bonds set the cubic forces' share, which says little of a loosely held atom.", "The carriers' medians are weighted by the heat that each mode carries, and that of the free path needn't be the product of the other two. These medians follow whichever modes still carry the heat, so more scattering can raise them.", "Branches are counted from the lowest at each wavevector.", "The phonons' mesh has 990 wavevectors, and a listed mode's share of the heat is that of all its equivalent wavevectors together. The modes nearest Γ also stand for the longer waves that the mesh misses, so their shares, and those of the lowest frequencies, depend on the mesh. The four-phonon rates are sampled at random, so the lifetime and share of a mode that is scattered mostly that way can be far off.", "Tunnelling between branches is in the conductivity, and is left out of the shares of the heat and of the medians.", "An element's sites are numbered in the order in which the structure lists them.", "Wavevectors q are in the reciprocal axes of the conventional cell.", "The remaining notes are on the crystal's structure and ground state.", "The gap in r²SCAN is typically 20 to 30% too narrow, by our tests."], "values": {"conductivity_W_per_m_K": 3.0, "conductivity_by_axis_W_per_m_K": {"a": 2.8, "b": 2.5, "c": 4.0}, "principal_conductivities_W_per_m_K": [2.4, 2.5, 4.0], "isotopically_pure_conductivity_W_per_m_K": 3.0, "conductivity_in_100_nm_grains_W_per_m_K": 1.9, "conductivity_by_axis_within_one_100_nm_grain_W_per_m_K": {"a": 1.8, "b": 1.6, "c": 2.6}, "frequency_below_which_heat_is_carried_in_100_nm_grains_cm-1": {"50%": 48, "90%": 89}, "percent_of_heat_by_the_lowest_three_branches_in_100_nm_grains": 80, "lattice_thermal_diffusivity_mm2_per_s": 1.7, "isochoric_heat_capacity_MJ_per_m3_K": 1.73, "heat_carriers": {"median_free_path_nm": 45, "median_speed_km_per_s": 2.2, "median_lifetime_ps": 18, "percent_of_heat_capacity_that_carries_half_the_heat": 0.72}, "frequency_below_which_heat_is_carried_cm-1": {"50%": 39, "90%": 76}, "percent_of_heat_by_frequency_cm-1": {"0 to 10": 2, "10 to 20": 18, "20 to 30": 13, "30 to 40": 19, "40 to 50": 17, "50 to 60": 13, "60 to 70": 6, "70 to 80": 5, "80 to 90": 2, "90 to 100": 1, "over 100": 5}, "percent_of_heat_by_branch": {"1": 32, "2": 30, "3": 26, "4": 4, "5": 2, "6": 1, "7 to 30": 6}, "modes_that_carry_the_most_heat": [{"branch": 3, "at": "q = (0, 1/11, 1/9)", "equivalent_wavevectors": 4, "frequency_cm-1": 34, "speed_km_per_s": 4.5, "lifetime_ps": 28, "percent_of_heat": 2.2}, {"branch": 3, "at": "q = (1/5, 0, −1/9)", "equivalent_wavevectors": 2, "frequency_cm-1": 26, "speed_km_per_s": 4.1, "lifetime_ps": 43, "percent_of_heat": 1.9}, {"branch": 1, "at": "q = (0, 0, 1/9)", "equivalent_wavevectors": 2, "frequency_cm-1": 14, "speed_km_per_s": 2.4, "lifetime_ps": 130, "percent_of_heat": 1.8}, {"branch": 3, "at": "q = (0, 0, 1/9)", "equivalent_wavevectors": 2, "frequency_cm-1": 30, "speed_km_per_s": 4.9, "lifetime_ps": 30, "percent_of_heat": 1.8}, {"branch": 3, "at": "q = (1/5, 1/11, −1/9)", "equivalent_wavevectors": 4, "frequency_cm-1": 31, "speed_km_per_s": 3.9, "lifetime_ps": 28, "percent_of_heat": 1.8}, {"branch": 1, "at": "q = (0, 1/11, 0)", "equivalent_wavevectors": 2, "frequency_cm-1": 10, "speed_km_per_s": 2.2, "lifetime_ps": 200, "percent_of_heat": 1.7}, {"branch": 3, "at": "q = (0, 1/11, 0)", "equivalent_wavevectors": 2, "frequency_cm-1": 17, "speed_km_per_s": 3.6, "lifetime_ps": 69, "percent_of_heat": 1.6}, {"branch": 1, "at": "q = (0, 1/11, 1/9)", "equivalent_wavevectors": 4, "frequency_cm-1": 17, "speed_km_per_s": 2.3, "lifetime_ps": 76, "percent_of_heat": 1.6}], "heat_capacity_weighted_anharmonic_linewidth_percent_of_frequency": 2.9, "that_linewidth_without_four_phonon_scattering_percent": 1.6, "cubic_forces_at_classical_thermal_displacements_percent_of_harmonic": 25, "four_phonon_percent_of_heat_carrying_phonons_scattering": 20, "tunnelling_percent_of_conductivity": 5}, "structure": {"cell": {"a": 11.375, "b": 6.634, "c": 7.21, "beta": 121.1}, "sites": [["Ga", "4a", 0, 0.0601, 0], ["Ga", "4a", 0.1631, 0.3959, 0.4982], ["Se", "4a", 0.0225, 0.4151, 0.106], ["S", "4a", 0.2011, 0.0909, 0.6407], ["S", "4a", 0.3643, 0.4217, 0.123]], "relaxed_in": "r²SCAN", "starting_structure": "a calculated one from the Open Quantum Materials Database"}, "ground_state": {"method": "r²SCAN", "program": "dft", "energy_above_hull_meV_per_atom": 2, "magnetic_order": "none"}, "notes_on_the_results": {"notes": ["The direction of the lowest principal value lies 3° from the normal to b and c.", "The conductivity would be 30% higher without four-phonon scattering, and unchanged in the relaxation-time approximation.", "Our own correction for the longest sound waves, which phono3py's mesh samples poorly, gives 13% of the conductivity.", "The grains' walls are taken to scatter every phonon. The conductivity in grains includes 0.14 W/(m K) of tunnelling, which was calculated again with the walls' scattering added to the modes' widths. The values by axis within one grain include tunnelling.", "Tunnelling isn't calculated again for the mean values without four-phonon scattering and with one isotope of each element, but is held at 0.14 W/(m K).", "By the fitted force constants, the lowest optical mode at Γ is 65 cm⁻¹, moving the atoms mostly along b, with 45% of its kinetic energy on Ga (27% on Ga1 and 19% on Ga2), 30% on S (26% on S1) and 24% on Se; and the lowest mode of the waves that double the cell, at q = (1/2, 1/2, 0), is 46 cm⁻¹, with 52% of its kinetic energy on Ga (28% on Ga2 and 24% on Ga1), 26% on Se and 22% on S (13% on S2). A mode can be low because its atoms are heavy, so these shares needn't show which atom is held most loosely.", "A separate calculation of its harmonic spectrum, by frozen waves, found no imaginary mode at its own wavevectors."]}, "run_times": {"this_property": ["Drawing of randomly displaced supercells: 1 s on 4 vCPUs (AMD EPYC).", "r²SCAN single point, 112 runs: from 7 s (50 atoms, 6 k-points) to 36 s (50 atoms, 2×2×2 k-mesh) on 16 vCPUs, summing to 29 min.", "r²SCAN single point, 34 runs (30 atoms): from 25 s to 42 s (both of those: 12 k-points) on 4 vCPUs (Intel Xeon), summing to 19 min.", "r²SCAN DFPT permittivity and Born charges with their ground state (10 atoms, 4×4×4 k-mesh, further k-points of its own for the field's response): 42 s on 16 vCPUs (Intel Xeon).", "phono3py and FourPhonon, phonon Boltzmann transport with three-phonon scattering and randomly sampled four-phonon processes, after a fit of force constants to given forces (10 atoms, 990 three-phonon q-points): 5.5 min on 16 vCPUs (AMD EPYC).", "Together these used 11 vCPU-hours."]}}